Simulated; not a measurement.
{"formula": "NaPbCrF6", "space_group": "P-31c", "property": "relaxed structure and formation energy", "method": {"name": "r²SCAN+U (U = 1 eV on Cr)", "program": "dft", "known_error": "On oxides and halides with a U in our tests, it missed measured formation enthalpies by 0.03 eV per atom and volumes by 1% on average. Its competing phases and elements may have used any of our builds. Put on one zero, their energies agreed within 0.13 meV per atom in nine of ten, but about one magnetic run in fifty ended in another state."}, "notes": ["A learned potential took the relaxation's first steps, and DFT finished it. No distortion of lower symmetry was looked for, except any that an order of spins or orbitals brings, so the crystal may be unstable against one.", "The values with spin–orbit coupling rest on a further run, with no atom moved and the spins started along c. All the others leave it out. In our tests on four compounds of Pb, formation energies lay 0.12 eV per atom below measured enthalpies on average without the coupling, and 0.03 below with it.", "The hull is built from a list of measured and predicted phases of these elements, in the same method. Most of those were relaxed by a learned potential and then loosely by DFT, which in a few left the potential's cell as it was.", "The energies of the metals with a U, and of O₂, F₂ and Cl₂, each have a shift that is fitted to measured formation enthalpies.", "In our tests on fluorides of Cr and Co, the method favoured the metal's higher valence by about 0.2 eV per metal atom, which bears on the energy above the hull.", "The formation energy is relative to bcc Na, fcc Pb, Cr's fitted energy and F₂'s fitted energy.", "Our list of phases has no other structure of this formula, so none was compared.", "In our tests on five chlorides and bromides, the gap in r²SCAN with a U was up to 1.5 eV too narrow. We have tested no fluoride, whose gap may be several eV too narrow.", "With spin–orbit coupling a gap in r²SCAN+U is usually too narrow, so it needn't be nearer the real one than the gap without.", "r²SCAN+U can choose the wrong magnetic order, or give one to a crystal that really has none."], "caution": "Some of these results are doubtful; see the notes after them.", "values": {"formation_energy_eV_per_atom": -2.908, "energy_above_hull_meV_per_atom": 13, "band_gap_eV": 3.68, "gap_is_direct": false, "least_direct_gap_eV": 3.78, "density_g_per_cm3": 4.9, "volume_Å3_per_atom": 14.92, "magnetic_order": "ferromagnetic", "kind_of_order_is_decided_in_this_method": false, "net_moment_μB_per_formula_unit": 3.0, "formation_energy_with_spin_orbit_eV_per_atom": -2.864, "band_gap_with_spin_orbit_eV": 3.49, "dimensions_of_bonding": 3, "is_polar": false, "nearest_neighbours_Å": {"Cr–F": 1.92, "Na–F": 2.26, "Pb–F": 2.47}, "neighbours": {"Na": "6 F at 2.26 Å [NaF₆ octahedron, angles 72 to 99°]", "Pb": "6 F at 2.47 Å [PbF₆ octahedron]", "Cr": "6 F at 1.92 Å [CrF₆ octahedron]", "F": "1 Cr at 1.92 Å, 1 Na at 2.26 Å and 1 Pb at 2.47 Å"}, "shortest_distances_of_other_pairs_Å": {"Na–Cr": 3.2}, "lowest_mixture_of_other_formulas": [{"formula": "Pb2CrF7", "space_group": "P2_1/c", "share_of_atoms": 0.476, "formation_energy_eV_per_atom": -2.793, "structure_is_from": "the Materials Project"}, {"formula": "Na3CrF6", "space_group": "P2_1/c", "share_of_atoms": 0.318, "formation_energy_eV_per_atom": -3.083, "structure_is_from": "the Materials Project"}, {"formula": "NaPbCr2F9", "space_group": "C2/c", "share_of_atoms": 0.206, "formation_energy_eV_per_atom": -2.967, "structure_is_by_analogy": true}], "energy_above_that_mixture_meV_per_atom": 13}, "structure": {"cell": {"a": 5.546, "c": 10.08}, "sites": [["Na", "2c", "1/3", "2/3", 0.25], ["Pb", "2b", 0, 0, 0], ["Cr", "2d", "2/3", "1/3", 0.25], ["F", "12i", 0.0457, 0.3842, 0.6422]], "relaxed_in": "r²SCAN+U (U = 1 eV on Cr)", "before_relaxation": {"source": "a calculated one from the Alexandria database", "space_group": "P-31c", "cell": {"a": 5.652, "c": 10.167}, "sites": [["Na", "2c", "1/3", "2/3", 0.25], ["Pb", "2b", 0, 0, 0], ["Cr", "2d", "2/3", "1/3", 0.25], ["F", "12i", 0.0461, 0.3826, 0.6413]]}}, "notes_on_the_results": {"notes": ["The lowest orders that were compared lie within 1 meV per magnetic atom of each other, so in this method the crystal would order only below about 10 K, if at all, unless other pairs of spins couple more strongly.", "Through its 6 F, Na shares edges with 3 Cr, and corners with 6 Pb. Through its 6 F, Pb shares corners with 6 Na and 6 Cr. Through its 6 F, Cr shares edges with 3 Na, and corners with 6 Pb.", "The magnetic order is undecided, since the lowest states are too close to rank with confidence.", "The gap depends on the order: in r²SCAN+U and on the same k-points, another state, with opposed spins and no net moment, has a gap that is 0.29 eV wider.", "Occupations of the d shells' natural orbitals, out of 1 for each spin, with U = 1 eV on Cr: Cr, majority 0.97 × 3, 0.24 × 2 and minority 0.20 × 2, 0.09 × 2, 0.08.", "The band gap is indirect, from a point near k = (0.66, −0.33, 0.34) to M. Both edges of the gap belong to the majority spin. The least direct gap within one spin lies at M. Here k is in the reciprocal axes of the conventional cell."]}, "run_times": {"relaxation_and_ground_state": ["The learned potential PET-OMat, first guess at the structure, which DFT may not use (18 atoms): 12 s on 4 vCPUs (AMD EPYC).", "r²SCAN+U single point, 4 runs (18 atoms): from 9 s (32 k-points, light settings) to 19 s (32 k-points, spin-polarised, light settings) on 4 vCPUs (Intel Xeon), summing to 58 s.", "r²SCAN+U single point, 6 runs (spin-polarised): from 11 s (36 atoms, 16 k-points, light settings) to 20 s (18 atoms, 196 k-points) on 16 vCPUs (Intel Xeon), summing to 94 s.", "r²SCAN+U relaxation (18 atoms, 48 k-points, spin-polarised, 6 steps): 15 s on 16 vCPUs (Intel Xeon).", "r²SCAN+U single point with band energies, 3 runs (18 atoms, 196 k-points, spin-polarised): from 14 s (bands at 30 k-points) to 24 s (bands at 37 k-points) on 16 vCPUs (Intel Xeon), summing to 53 s.", "r²SCAN+U single point with band energies (18 atoms, 32 k-points, bands at 15 k-points, spin-polarised): 28 s on 4 vCPUs (Intel Xeon).", "r²SCAN+U+SOC single point with band energies, 2 runs (18 atoms, 32 k-points): 19 s (bands at 15 k-points) and 20 s (with a search for the band edges over many further k-points) on 16 vCPUs (Intel Xeon).", "Together these used 60 vCPU-minutes."]}}